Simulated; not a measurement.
{"formula": "Ca4Al6O13", "space_group": "I-43m", "property": "barrier to an ion's migration", "of": {"ion": "Ca", "charge": 2, "mechanism": "vacancy", "path": "the easiest"}, "method": {"name": "r²SCAN in a supercell, on paths from nudged elastic bands in the learned potential PET-MAD", "program": "The DFT code, with UPET 0.3.1 and ASE 3.30 for the paths", "known_error": "For doubly charged ions in crystals without moments we have compared only four barriers with measurements, which plain r²SCAN missed by 0.1 to 0.3 eV, three of them too low."}, "notes": ["The barrier is the least energy, above the lowest form of one isolated vacancy, at which the hops that were found join into an endless path. The energy to make the vacancy, its binding to other defects, and zero-point motion are left out.", "The supercell has 46 atoms and repeats every 8.8 Å, with the crystal's lattice held. The vacancy is made by removing Ca²⁺, against a uniform background charge, so no polaron goes with it.", "The potential's own figures and the size corrections come from structures that the learned potential PET-MAD relaxed and DFT didn't. The potential was trained on r²SCAN, and has no notion of charge.", "Each energy has its own size correction, for the strain between the defect and its periodic copies, which the potential finds in a cell of 184 atoms. By a sum over point charges, the charge's interaction with its copies makes the barrier too high by about 1.5 eV divided by the static permittivity, which wasn't calculated.", "The search follows a limited number of forms and hops, and can miss a lower path.", "Fixed settings of the search for hops, unless a run says otherwise: BFGS relaxes the defect's forms to 0.015 eV/Å or for 150 steps, whichever comes first. Each hop is first relaxed halfway along, in up to 5 of the roomiest ways past the atoms in between. Only hops that may bear on a barrier, and a few more, get a band, by one of those ways. Another way gets one only if its middle lies below that band's top, so a lower way can be missed. A band starts with 5 to 9 images between its ends, and has springs of 1 eV/Å² and the improved tangent. FIRE moves it to 0.3 eV/Å or for 25 steps, and then, with its top image climbing and looser limits for the others, to 0.04 eV/Å or for 80 steps. A band that passes a resting place is split there. A top image that hasn't settled is then moved on its own, by BFGS. A hop is given up if its ends relax to other places, if over 0.12 eV/Å is left on its top image, or if an atom jumps over 2.2 Å between images. In a larger cell BFGS relaxes each form and saddle to 0.01 eV/Å or for 110 steps, with a saddle kept from moving along its band. Any band still running 120 minutes into the search is stopped, and so is any relaxation at 180 minutes.", "Fixed settings of DFT's correction of a hop: it takes up to 10 quasi-Newton steps, which start from the potential's force constants and move no atom over 0.2 Å. They end once the next is predicted to change the energy by under 0.02 eV, or 0.06 after the last that is allowed, and that change is added. A saddle whose first forces reach 0.15 eV/Å (rms) is also tested by a step off it, if any step is left.", "The remaining notes are on the crystal's structure and ground state.", "The gap in r²SCAN is typically 20 to 30% too narrow, by our tests."], "caution": "The crystal's structure or ground state is in some doubt; see the notes after the results.", "structure": {"cell": {"a": 8.795}, "sites": [["Ca", "8c", 0.1538, 0.1538, 0.1538], ["Al", "12d", 0.25, 0.5, 0], ["O", "2a", 0, 0, 0], ["O", "24g", 0.1397, 0.1397, 0.4101]], "relaxed_in": "r²SCAN", "starting_structure": "a calculated one from the Materials Project"}, "values": {"barrier_eV": 1.83, "path_crosses_the_crystal": "in all three directions", "hops_calculated_in_DFT": [{"between": "two Ca sites", "length_Å": 5.01, "saddle_above_the_lowest_form_eV": 1.83}], "neighbours_of_the_moving_ion": {"at_the_limiting_saddle": "3 O at 2.15 Å and 6 Al at 3.15 to 3.29 Å", "nearest_other_atom_there": "O at 3.21 Å", "nearest_O_there_had_they_not_moved": "1.95 to 2.08 Å", "nearest_O_when_it_is_on_its_lattice_site": "4 at 2.26 to 2.34 Å"}, "size_correction_in_the_barrier_eV": 0.03, "by_the_learned_potential_alone": {"barrier_eV": 1.77, "energies_along_the_limiting_hop_without_size_correction_eV": [0.0, 0.13, 1.21, 1.74, 1.58, 1.54, 1.5, 1.3, 0.86, 0.34, 0.02], "limiting_hop_bows_by_Å": 0.8}}, "ground_state": {"method": "r²SCAN", "program": "dft", "energy_above_hull_meV_per_atom": 38, "magnetic_order": "none"}, "notes_on_the_results": {"notes": ["On the potential's vacancy and saddle, r²SCAN found forces of 0.32 eV/Å (rms). Relaxing them in r²SCAN moved atoms by up to 0.10 Å. That took 1 step for the vacancy and 4 steps for the saddle.", "Of 2 candidate hops, the potential has a finished band for each. With no correction for the cell's size, it has the limiting hop's top at 1.74 eV. The lowest hop that this calculation left to the potential is one of 3.83 Å along ⟨110⟩, with its top at 1.06 eV.", "In the supercell the potential has 1.74 eV for the saddle that limits its own easiest path, and on the same structures, with no atom moved, a second potential, PET-OMat, has 1.82 eV.", "The remaining notes are on the crystal's structure and ground state.", "Learned potentials relaxed some other structures of this formula and put them higher, and DFT didn't calculate them, so one may still be lower."]}, "run_times": {"this_property": ["The learned potential PET-MAD, relaxations and nudged elastic bands for a vacancy's hops, then single points of the smaller cell in PET-OMat (45 atoms, at least 2 paths, minima and saddles relaxed again with 183 atoms): 6.3 min on 16 vCPUs (AMD EPYC).", "The learned potential PET-MAD, finite-difference Hessian to precondition DFT's steps, 2 runs (45 atoms): 40 to 42 s each on 4 vCPUs (AMD EPYC).", "r²SCAN single point, 7 runs (45 atoms, 1 k-point, charged cell): 10 to 15 s each on 4 vCPUs (AMD EPYC), summing to 84 s.", "Together these used 1.9 vCPU-hours."]}}